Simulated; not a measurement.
{"formula": "Ti3Co4Sn", "space_group": "P4/mmm", "property": "magnetic moments under pressure", "method": {"name": "r²SCAN, from cells of slightly less and more volume with the shape and atoms relaxed, at 0 K", "program": "dft", "known_error": "In our tests of r²SCAN on three strongly magnetic metals, the net moment's fall with pressure was within 12% of the measured one in two of them, but three times too small in YFe₂, and in 29 crystals whose d ln m/d ln V was 1 or more, another meta-GGA found no magnetic order in half, and typically differed by a factor of two in the rest."}, "notes": ["The values leave out spin–orbit coupling.", "The remaining notes are on the crystal's structure and ground state.", "r²SCAN puts the magnetic metals Cr, Fe and Co too low in energy beside many of their compounds, so one that has been made can seem unstable, most of all where that element is among its competing phases.", "r²SCAN can give a metal moments that are too large, or that the real one lacks, and can choose the wrong order."], "structure": {"cell": {"a": 4.252, "c": 6.058}, "sites": [["Ti", "1a", 0, 0, 0], ["Ti", "1b", 0, 0, 0.5], ["Ti", "1c", 0.5, 0.5, 0], ["Co", "4i", 0, 0.5, 0.2357], ["Sn", "1d", 0.5, 0.5, 0.5]], "relaxed_in": "r²SCAN", "starting_structure": "a calculated one from the Alexandria database"}, "values": {"log_moment_slope_with_log_volume": 1.75, "hydrostatic_bulk_modulus_GPa": 165}, "ground_state": {"method": "r²SCAN", "program": "dft", "energy_above_hull_meV_per_atom": 16, "magnetic_order": "ferromagnetic"}, "notes_on_the_results": {"notes": ["With 2% less and more volume (steps of 0.02 in ln V), and the shape and atoms relaxed, in the same magnetic order, the pressure changes by +3.45 and −3.15 GPa, which is a bulk modulus of 165 GPa. Each 1% of volume changes a by 0.32% and c by 0.35%.", "The integral of the spin density's size, which is 0.86 μB per atom, changes by −3.44% when squeezed and by +3.58% when stretched, so d ln m/d ln V is 1.75. The net moment changes by −0.001 and +0.001 μB per formula unit."]}, "run_times": {"this_property": ["r²SCAN relaxation in a fixed cell, 5 runs (8 atoms, 768 k-points, spin-polarised): from 8 s (1 step) to 19 s (2 steps) on 16 vCPUs, summing to 69 s."]}}